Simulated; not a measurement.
{"formula": "CaMg3(CO3)4", "space_group": "R32", "property": "phonon spectrum", "method": {"name": "harmonic phonons by finite displacements in r²SCAN", "program": "The DFT code for the forces and phonopy 4.13 for the interpolation, with our own scripts for the force constants and sums", "known_error": "In our tests of r²SCAN on insulators without moments, the highest optical frequency at Γ, without any longitudinal shift, was typically 1.3% from the measured one (91 crystals) and the entropy at 298 K 1.2% (62), with nine in ten within about 6 and 4%, but one soft polar mode was 30% too low."}, "notes": ["The force constants are from frozen waves at 4 distinct wavevectors, on a superlattice that is at least 12 Å across.", "The LO–TO splitting is from Born charges and ε∞ found by perturbation theory with r²SCAN.", "The optical frequencies at Γ are without the shift of the longitudinal modes.", "The sums over the modes are given whether or not the crystal survives to each temperature, and leave out anharmonicity and thermal expansion.", "An instability between the calculated wavevectors could be missed, as could a weak one to a uniform strain.", "The Debye temperature is that of a Debye spectrum with the same mean frequency, and can lie far from the usual one, which rests on the sound waves.", "The dispersion's lines are in the reciprocal axes of the conventional cell, and run from Γ up to the wave that doubles the primitive cell. A point with * is interpolated, which is least sure for the lowest branches, and can make a real mode imaginary. At ζ = 0 the longitudinal modes have their shift for that direction.", "Wavevectors q are in the reciprocal axes of the conventional cell. After ≡ comes the shortest equivalent one.", "The remaining notes are on the crystal's structure and ground state.", "The gap in r²SCAN is typically 20 to 30% too narrow, by our tests."], "structure": {"cell": {"a": 9.507, "c": 7.773}, "sites": [["Ca", "3a", 0, 0, 0], ["Mg", "9d", 0.5438, 0, 0], ["C", "3b", 0, 0, 0.5], ["C", "9e", 0.4553, 0, 0.5], ["O", "9e", 0.5909, 0, 0.5], ["O", "9e", 0.8649, 0, 0.5], ["O", "18f", 0.0106, 0.2088, 0.1826]], "relaxed_in": "r²SCAN", "starting_structure": "a measured one from the Crystallography Open Database"}, "values": {"has_imaginary_modes": false, "highest_frequency_cm-1": 1622, "optical_frequencies_at_gamma_cm-1": [62, 115, 115, 156, 156, 166, 171, 185, 185, 189, 210, 233, 233, 246, 246, 257, 276, 276, 279, 284, 284, 311, 321, 321, 352, 366, 366, 385, 385, 388, 404, 404, 416, 698, 698, 715, 722, 722, 730, 745, 745, 851, 867, 867, 878, 1115, 1121, 1121, 1130, 1451, 1451, 1474, 1474, 1488, 1497, 1512, 1512], "highest_longitudinal_frequency_at_gamma_cm-1": 1622, "frequencies_at_zone_boundary_cm-1": {"q = (0, 1/2, 1) ≡ (1/2, 1/2, 0)": [43, 86, 128, 145, 162, 165, 177, 182, 189, 198, 201, 206, 209, 220, 232, 233, 252, 258, 260, 274, 288, 294, 301, 301, 309, 317, 335, 341, 349, 361, 365, 385, 390, 394, 400, 419, 704, 704, 710, 718, 722, 741, 742, 745, 852, 867, 870, 880, 1119, 1124, 1124, 1129, 1430, 1436, 1453, 1489, 1490, 1527, 1530, 1617], "q = (1/2, 0, 1/2)": [67, 92, 115, 118, 127, 141, 158, 178, 180, 194, 201, 206, 212, 217, 232, 234, 237, 241, 251, 265, 281, 289, 290, 296, 301, 322, 342, 352, 355, 356, 380, 389, 390, 398, 415, 424, 700, 706, 710, 716, 724, 737, 741, 748, 862, 862, 870, 881, 1116, 1123, 1126, 1128, 1457, 1462, 1468, 1482, 1491, 1509, 1526, 1560], "q = (0, 0, 3/2) ≡ (0, 1, 1/2)": [110, 110, 136, 150, 150, 150, 171, 171, 202, 202, 207, 214, 214, 226, 241, 241, 252, 272, 272, 281, 287, 287, 296, 301, 327, 327, 335, 342, 342, 352, 352, 363, 388, 408, 424, 424, 702, 702, 706, 725, 725, 736, 746, 746, 858, 858, 870, 879, 1118, 1126, 1126, 1131, 1416, 1430, 1430, 1469, 1469, 1570, 1580, 1580]}, "dispersion_cm-1": {"(ζ, 0, 0)": {"ζ = 0": [0, 0, 0, 62, 115, 121, 156, 157, 165, 171, 185, 185, 189, 210, 233, 235, 246, 257, 260, 276, 277, 279, 284, 297, 311, 321, 321, 352, 366, 376, 385, 388, 398, 404, 416, 483, 698, 698, 715, 722, 722, 730, 745, 746, 851, 867, 867, 878, 1115, 1121, 1121, 1130, 1451, 1472, 1474, 1488, 1496, 1497, 1512, 1622], "ζ = 3/4*": [35, 107, 126, 144, 147, 156, 166, 169, 195, 198, 209, 213, 218, 224, 233, 241, 251, 259, 262, 271, 276, 294, 297, 307, 310, 313, 328, 342, 354, 358, 364, 373, 388, 400, 414, 423, 697, 705, 707, 720, 726, 737, 744, 748, 853, 867, 869, 882, 1118, 1123, 1126, 1129, 1433, 1439, 1448, 1473, 1487, 1525, 1554, 1611], "ζ = 3/2": [43, 86, 128, 145, 162, 165, 177, 182, 189, 198, 201, 206, 209, 220, 232, 233, 252, 258, 260, 274, 288, 294, 301, 301, 309, 317, 335, 341, 349, 361, 365, 385, 390, 394, 400, 419, 704, 704, 710, 718, 722, 741, 742, 745, 852, 867, 870, 880, 1119, 1124, 1124, 1129, 1430, 1436, 1453, 1489, 1490, 1527, 1530, 1617]}, "(ζ, ζ, 0)": {"ζ = 0": [0, 0, 0, 62, 115, 121, 156, 157, 165, 171, 185, 185, 189, 210, 233, 235, 246, 257, 260, 276, 277, 279, 284, 297, 311, 321, 321, 352, 366, 376, 385, 388, 398, 404, 416, 483, 698, 698, 715, 722, 722, 730, 745, 746, 851, 867, 867, 878, 1115, 1121, 1121, 1130, 1451, 1472, 1474, 1488, 1496, 1497, 1512, 1622], "ζ = 1/3*": [40, 82, 108, 136, 150, 159, 176, 177, 187, 190, 195, 204, 209, 221, 230, 239, 242, 255, 259, 271, 283, 283, 300, 306, 313, 318, 324, 341, 356, 356, 367, 384, 396, 397, 414, 433, 702, 705, 710, 719, 720, 739, 743, 745, 852, 867, 869, 880, 1117, 1123, 1126, 1128, 1441, 1441, 1457, 1489, 1491, 1520, 1526, 1618], "ζ = 1/2": [43, 86, 128, 145, 162, 165, 177, 182, 189, 198, 201, 206, 209, 220, 232, 233, 252, 258, 260, 274, 288, 294, 301, 301, 309, 317, 335, 341, 349, 361, 365, 385, 390, 394, 400, 419, 704, 704, 710, 718, 722, 741, 742, 745, 852, 867, 870, 880, 1119, 1124, 1124, 1129, 1430, 1436, 1453, 1489, 1490, 1527, 1530, 1617]}, "(0, 0, ζ)": {"ζ = 0": [0, 0, 0, 81, 115, 115, 156, 156, 166, 171, 185, 185, 189, 228, 233, 233, 246, 246, 257, 276, 276, 284, 284, 294, 311, 321, 321, 363, 366, 366, 385, 385, 404, 404, 416, 466, 698, 698, 715, 722, 722, 730, 745, 745, 867, 867, 867, 892, 1115, 1121, 1121, 1130, 1451, 1451, 1474, 1474, 1488, 1498, 1512, 1512], "ζ = 3/4*": [52, 109, 119, 142, 148, 152, 155, 171, 186, 190, 200, 201, 221, 225, 228, 233, 245, 263, 263, 264, 278, 280, 283, 302, 313, 313, 325, 355, 356, 357, 373, 383, 385, 392, 398, 441, 693, 703, 709, 722, 726, 735, 746, 749, 855, 869, 869, 887, 1118, 1123, 1124, 1129, 1440, 1445, 1452, 1480, 1488, 1505, 1550, 1588], "ζ = 3/2": [110, 110, 136, 150, 150, 150, 171, 171, 202, 202, 207, 214, 214, 226, 241, 241, 252, 272, 272, 281, 287, 287, 296, 301, 327, 327, 335, 342, 342, 352, 352, 363, 388, 408, 424, 424, 702, 702, 706, 725, 725, 736, 746, 746, 858, 858, 870, 879, 1118, 1126, 1126, 1131, 1416, 1430, 1430, 1469, 1469, 1570, 1580, 1580]}}, "density_of_states": {"bin_width_cm-1": 100, "percent_of_modes": [3, 15, 21, 18, 4, 0, 1, 13, 7, 0, 0, 7, 0, 0, 8, 4, 1]}, "mean_frequency_cm-1": 584, "mean_frequency_by_element_cm-1": {"Ca": 201, "Mg": 320, "C": 1032, "O": 532}, "debye_temperature_of_the_mean_frequency_K": 1120, "widest_gap_cm-1": 285, "branch_groups": [{"branches": 36, "range_cm-1": [0, 483], "kinetic_energy_percent": {"O": 60, "Mg": 25}}, {"branches": 8, "range_cm-1": [693, 749], "kinetic_energy_percent": {"O": 91}}, {"branches": 3, "range_cm-1": [851, 870], "kinetic_energy_percent": {"C": 76, "O": 23}}, {"branches": 1, "range_cm-1": [878, 892], "kinetic_energy_percent": {"C": 76, "O": 24}}, {"branches": 4, "range_cm-1": [1115, 1131], "kinetic_energy_percent": {"O": 100}}, {"branches": 8, "range_cm-1": [1416, 1622], "kinetic_energy_percent": {"C": 72, "O": 27}}], "zero_point_energy_meV_per_atom": 108.5, "vibrational_free_energy_meV_per_atom": {"50 K": 108, "100 K": 108, "200 K": 101, "298 K": 89, "600 K": 22, "1000 K": -115}, "vibrational_entropy_J_per_K_mol_atoms": {"50 K": 0.7, "100 K": 3.1, "200 K": 9.3, "298 K": 14.7, "600 K": 27.2, "1000 K": 38.3}, "isochoric_heat_capacity_J_per_K_mol_atoms": {"50 K": 1.7, "100 K": 5.9, "200 K": 11.8, "298 K": 15.1, "600 K": 20.4, "1000 K": 22.9}, "isochoric_specific_heat_at_298_K_J_per_g_K": 0.857, "mean_on_site_force_constant_N_per_m": {"Ca": 117, "Mg": 165, "C": 929, "O": 418}, "rms_displacement_along_one_axis_at_298_K_Å": {"Ca": 0.094, "Mg": 0.08, "C": 0.078, "O": 0.102}, "rms_displacement_along_one_axis_at_0_K_Å": {"Ca": 0.051, "Mg": 0.051, "C": 0.05, "O": 0.06}, "rms_displacement_by_axis_at_298_K_Å": {"Ca": {"c": 0.094, "perpendicular to c": 0.095}, "Mg": {"c": 0.088, "perpendicular to c": 0.076}, "C": {"c": 0.086, "perpendicular to c": 0.074}, "O": {"c": 0.118, "perpendicular to c": 0.094}}}, "measured": ["The measured standard entropy is 14.98 J/(K·mol of atoms), at 298 K (assessed by Robie and Hemingway, U.S. Geological Survey Bulletin 2131, 1995).", "A measured entropy includes any share of the spins and of the conduction electrons, and what expansion adds, which a value at a fixed volume leaves out.", "Measured: standard entropy 71.59 cal/(mol K) (huntite, 298 K).", "Measured: standard entropy 299.5 J/(mol K), or 14.97 J/(K·mol of atoms) (huntite, 298.15 K).", "Measured: standard entropy 299.6 J/(mol K) (298.15 K, evaluated compilation)."], "ground_state": {"method": "r²SCAN", "program": "dft", "energy_above_hull_meV_per_atom": 5, "magnetic_order": "none"}, "notes_on_the_results": {"notes": ["The zone's boundary is listed only where a wave doubles the cell. The softest mode there has 84% of its kinetic energy on O. O moves furthest."]}, "run_times": {"this_property": ["r²SCAN single point, 27 runs (20 atoms, 4×4×4 k-mesh): 13 to 19 s each on 4 vCPUs (AMD EPYC), summing to 7.6 min.", "r²SCAN single point, 75 runs (40 atoms, 32 k-points): 10 to 31 s each on 16 vCPUs, summing to 20 min.", "r²SCAN DFPT permittivity and Born charges with their ground state (20 atoms, 54 k-points, further k-points of its own for the field's response): 8 s on 16 vCPUs (AMD EPYC).", "phonopy, phonon spectrum and thermal properties from given force constants (20 atoms): 8 s on 4 vCPUs (Intel Xeon).", "phonopy, phonon density of states from given force constants (20 atoms): 2 s on 4 vCPUs (Intel Xeon).", "phonopy, phonon dispersion from given force constants (20 atoms): 2 s on 4 vCPUs (Intel Xeon).", "Together these used 5.8 vCPU-hours."]}}